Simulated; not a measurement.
{"formula": "C7H12O4", "space_group": "C2", "property": "spin–orbit splittings at the band edges", "method": {"name": "r²SCAN with spin–orbit coupling", "program": "dft", "known_error": "In our tests on 11 semiconductors with no atom heavier than tellurium, r²SCAN's split-off energies were typically 5% under the measured ones (in Carrier and Wei, arXiv:cond-mat/0403409), while its gaps are usually too narrow, and its spin splittings have had only one test against measurement (Sakano et al., arXiv:1205.3005)."}, "notes": ["The bands, and so the gap, were made self-consistent with spin–orbit coupling, with no atom moved.", "Coordinates of k are in the reciprocal axes of the conventional cell.", "The remaining notes are on the crystal's structure and ground state.", "In a crystal of molecules, the gap in r²SCAN+rVV10 was typically 35 to 45% narrower than by G₀W₀ in our tests."], "structure": {"cell": {"a": 15.519, "b": 5.363, "c": 9.408, "beta": 105.7}, "sites": [["C", "4c", 0.0609, 0, 0.341], ["C", "4c", 0.0964, 0.2913, 0.1554], ["C", "4c", 0.1231, 0.4771, 0.7077], ["C", "4c", 0.1334, 0.1561, 0.3022], ["C", "4c", 0.1772, 0.9617, 0.1046], ["C", "4c", 0.1993, 0.6293, 0.6805], ["C", "4c", 0.2087, 0.9948, 0.2718], ["H", "4c", 0.0063, 0.1202, 0.3514], ["H", "4c", 0.0239, 0.313, 0.1269], ["H", "4c", 0.033, 0.8632, 0.2545], ["H", "4c", 0.0601, 0.5754, 0.6609], ["H", "4c", 0.0867, 0.9003, 0.4447], ["H", "4c", 0.1288, 0.4688, 0.1489], ["H", "4c", 0.1192, 0.2952, 0.6546], ["H", "4c", 0.1312, 0.4471, 0.8255], ["H", "4c", 0.1611, 0.2905, 0.3899], ["H", "4c", 0.1888, 0.6591, 0.5622], ["H", "4c", 0.1973, 0.8572, 0.8456], ["H", "4c", 0.2484, 0.642, 0.3022], ["O", "4c", 0.1154, 0.1292, 0.0423], ["O", "4c", 0.2028, 0.8027, 0.0334], ["O", "4c", 0.2028, 0.8714, 0.7445], ["O", "4c", 0.215, 0.7641, 0.3445]], "relaxed_in": "r²SCAN+rVV10", "starting_structure": "a measured one from the Crystallography Open Database"}, "values": {"r²SCAN_gap_without_the_coupling_eV": 4.56, "r²SCAN_gap_with_the_coupling_eV": 4.56, "valence_top_at": "Γ", "conduction_bottom_at": "zone-boundary point k = (1, 0, 0)", "valence_spin_splitting_meV": 0, "valence_spin_splitting_coefficient_α_eV_Å": "under 0.05", "conduction_spin_splitting_meV": 0, "conduction_spin_splitting_coefficient_α_eV_Å": "under 0.05"}, "ground_state": {"method": "r²SCAN+rVV10", "program": "dft", "energy_above_hull_meV_per_atom": 162, "magnetic_order": "none"}, "notes_on_the_results": {"notes": ["Without the coupling, neither edge is a threefold level that lies clear of the other bands, so no split-off energy is given.", "Spins at the valence edge: the band's two branches lie within 1 meV of each other. Near Γ they have no splitting that is linear in k, or one with a coefficient under 0.05 eV Å.", "Spins at the conduction edge: the band's two branches lie within 1 meV of each other. Near the zone-boundary point k = (1, 0, 0) they have no splitting that is linear in k, or one with a coefficient under 0.05 eV Å.", "The remaining notes are on the crystal's structure and ground state.", "Its volume ends 5% smaller than in the measured structure from which it began. The calculation leaves out thermal and zero-point expansion."]}, "run_times": {"this_property": ["r²SCAN single point, 2 runs (46 atoms): 8 s (30 k-points) and 16 s (120 k-points) on 16 vCPUs (AMD EPYC).", "r²SCAN single point with band energies, 2 runs (46 atoms, 30 k-points): 9 s (bands at 20 k-points) and 12 s (bands at 65 k-points) on 16 vCPUs (AMD EPYC).", "r²SCAN+SOC single point with band energies (46 atoms, 30 k-points, with a search for the band edges over many further k-points): 50 s on 16 vCPUs (AMD EPYC).", "Together these used 25 vCPU-minutes."]}}